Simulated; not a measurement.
{"formula": "KZn2TlSb2", "space_group": "P-3m1", "property": "orbital make-up of the electronic states", "method": {"name": "r²SCAN+rVV10, with Löwdin's projections of the states", "program": "our DFT code", "known_error": "In our tests on 61 crystals, our DFT code and VASP agreed within 0.05 eV on a centre and 1 point on a share nine times in ten, but another choice of orbitals often changes a share by 10 to 60% of itself, and typically moves a centre by 0.1 eV, or by 0.3 for an early metal's d and 0.7 for a metal's p."}, "notes": ["Our DFT code projects the states on free atoms' orbitals, made orthogonal by Löwdin's method, and our own script averages over energy, so counts and shares are approximate.", "A shell's centre is the mean energy of the middle 80% of its filled states, over all its element's atoms, and its marks are the means around their 10% and 90% points. Its count includes its share of the bonds, so a formally empty shell has one too.", "In our tests against measurement (in arXiv:1505.05245 and arXiv:2007.11150), r²SCAN put the d states of Zn and Cd 1.6 to 3.2 eV too high.", "Energies are from the valence-band top, and states are counted down to −17 eV. A shell may have gaps between its marks, so its centre is a mean and needn't be a level. Weight in a distant band can pull a mark far out, and the centre too.", "The shares of the highest filled and the lowest empty state are means over any states that are degenerate with them. Those within 0.3 eV can differ, since a flatter band nearby can outweigh that state.", "These states are calculated without spin–orbit coupling, which would split Sb 5p and Tl 6p.", "The remaining notes are on the crystal's structure and ground state.", "Without spin–orbit coupling, a narrow gap in r²SCAN+rVV10 of a compound of Sb, Te, Hg or Tl can be too wide as well as too narrow.", "With spin–orbit coupling a gap in r²SCAN+rVV10 is usually too narrow, so it needn't be nearer the real one than the gap without."], "caution": "Some of these results are doubtful; see the notes after them.", "structure": {"cell": {"a": 4.497, "c": 10.15}, "sites": [["K", "1a", 0, 0, 0], ["Zn", "2d", "1/3", "2/3", 0.2638], ["Tl", "1b", 0, 0, 0.5], ["Sb", "2d", "1/3", "2/3", 0.7449]], "relaxed_in": "r²SCAN+rVV10", "starting_structure": "a calculated one from the Alexandria database"}, "values": {"filled_shells": {"K 3p": {"electrons_per_atom": 6.0, "centre_eV": -14.67, "lower_mark_eV": -14.7, "upper_mark_eV": -14.6}, "Zn 3d": {"electrons_per_atom": 10.0, "centre_eV": -7.39, "lower_mark_eV": -7.5, "upper_mark_eV": -7.1}, "Tl 6s": {"electrons_per_atom": 2.0, "centre_eV": -5.07, "lower_mark_eV": -7.0, "upper_mark_eV": -1.2}, "Tl 6p": {"electrons_per_atom": 1.3, "centre_eV": null, "lower_mark_eV": null, "upper_mark_eV": -1.1}, "Sb 5s": {"electrons_per_atom": 1.7, "centre_eV": -9.1, "lower_mark_eV": -10.1, "upper_mark_eV": -4.9}, "Sb 5p": {"electrons_per_atom": 4.3, "centre_eV": -2.13, "lower_mark_eV": -5.4, "upper_mark_eV": -0.7}}, "shares_within_0.3_eV_of_the_valence_band_top_percent": {"Sb 5p": 77, "Tl 6s": 11, "Zn 3d": 2, "Tl 6p": 1, "the rest": 9}, "shares_within_0.3_eV_of_the_conduction_band_bottom_percent": {"Tl 6p": 42, "Sb 5p": 12, "Sb 5s": 1, "the rest": 44}, "shares_of_the_highest_filled_state_percent": {"Sb 5p": 71, "Tl 6s": 22, "Sb 5s": 1, "the rest": 6}, "shares_of_the_lowest_empty_state_percent": {"Tl 6p": 47, "Sb 5p": 8, "the rest": 45}}, "ground_state": {"method": "r²SCAN+rVV10", "program": "our DFT code", "energy_above_hull_meV_per_atom": 17, "magnetic_order": "none"}, "notes_on_the_results": {"notes": ["Part of Tl 6p lies far down, among the s bands, which pull its lower mark down to −9.6 eV, and can pull its centre too, which comes out at −3.44 eV, so neither is given as a value.", "The highest energy at which K 3p holds most of the states is −14.59 eV, and the next band begins 2.95 eV above that.", "The rest of the states lies in shells that aren't named, such as most elements' outer s, or in no orbital, as between the atoms. At the conduction-band bottom it is so large that the named shells are a poor description. Most metals' empty p shells aren't projected on, so their neighbours' counts and shares take in part of that weight."]}, "run_times": {"this_property": ["Our DFT code, r²SCAN+rVV10 single point with density of states (6 atoms, 192 k-points, 1,176-point k-mesh for the density of states): 6 s on 16 vCPUs (AMD EPYC)."]}}